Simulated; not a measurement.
{"formula": "B2S3", "space_group": "R-3c", "property": "refractive index and optical absorption", "method": {"name": "r²SCAN+rVV10 by independent particles, moved to HSE06's gap, without excitons, local fields, phonons or spin–orbit coupling", "program": "dft", "known_error": "In our tests on 54 crystals with direct gaps over 1.2 eV, it missed the refractive index measured below the gap by 3% on average, while Abbe numbers were about a quarter too high, and absorption near the edge was often only half the measured."}, "notes": ["Local fields would lower the index and the absorption most for light polarised perpendicular to its layers. In our tests on four layered semiconductors, that index less the one within the layers was 0.2 to 0.6 too high, so a large birefringence may be half the real one, and a small one many times too small or of the wrong sign.", "The onsets share the error of HSE06's gap. In our tests on 150 semiconductors to which it gave 1 to 4 eV, HSE06 missed the measured gap by 0.3 eV on average, and was up to about 1 eV too narrow in ionic ones.", "The remaining notes are on the crystal's structure and ground state.", "The gap in r²SCAN+rVV10 is typically 20 to 30% too narrow, by our tests."], "values": {"refractive_index_at_long_wavelengths": 2.4, "electronic_permittivity": 5.77, "refractive_index_at_589_nm": 2.65, "refractive_index_at_589_nm_by_polarisation": {"across c": 2.95, "along c": 1.92}, "birefringence_at_long_wavelengths": 0.762, "birefringence_at_589_nm": 1.032, "abbe_number": null, "onset_of_direct_absorption_at_1_per_μm_eV": 2.23, "onset_above_band_gap_eV": 0.09, "onset_of_direct_absorption_at_10_per_μm_eV": 2.71, "direct_absorption_at_589_nm_per_μm": 0, "efficiency_of_an_ideal_solar_cell_0.5_μm_thick_by_direct_absorption_percent": 16.3}, "structure": {"cell": {"a": 5.438, "c": 20.955}, "sites": [["B", "12c", 0, 0, 0.0838], ["S", "18e", 0.3309, 0, 0.25]], "relaxed_in": "r²SCAN+rVV10", "starting_structure": "a calculated one from the Open Quantum Materials Database"}, "ground_state": {"method": "r²SCAN+rVV10", "program": "dft", "energy_above_hull_meV_per_atom": 79, "magnetic_order": "none"}, "notes_on_the_results": {"notes": ["Every transition is moved up by 0.65 eV, which makes the least direct gap 2.15 eV, as in HSE06. That is also its band gap, to within 0.02 eV.", "The transition across r²SCAN+rVV10's least direct gap, at Γ, is weak: its Kane energy 2|p|²/m is 0.77 eV, as a mean over polarisations (1.2 across c and 0.00 along c). That is summed over the 2 transitions within about 0.03 eV of the lowest. The first transition at that point whose mean Kane energy is 1 eV or more lies 0.46 eV higher.", "Some polarisation reaches 1 per μm at 2.18 eV, and at 3.00 eV all of them do, a spread of 0.81 eV. By axis, it is first reached at 2.18 eV across c and 3.00 eV along c.", "Up to 9 eV, the mean ε₂, smoothed by 0.1 eV, has peaks of 5.4 at 4.6 eV and 12 at 7.1 eV.", "The mean index rises by 0.3304 from 656 to 486 nm, for an Abbe number of 5.0, which doesn't count, since the crystal absorbs at or near those wavelengths.", "Sunlight (AM1.5G) offers 11.9 mA/cm² above the band gap of 2.13 eV, of which a film 500 nm thick on a mirror, with no reflection at its front, absorbs 9.7. With only the radiative loss of a perfect absorber with that gap, a film's efficiency would be 16.3%.", "The remaining notes are on the crystal's structure and ground state.", "The crystal lies 79 meV per atom above another structure of this formula, a measured one (COD 1510827) in space group P2_1/c."]}, "run_times": {"this_property": ["HSE06 single point with band energies (10 atoms, 108 k-points, bands at 2 k-points): 10 s on 16 vCPUs (AMD EPYC).", "r²SCAN+rVV10 single point with independent-particle optics (10 atoms, 108 k-points, 60 bands, k·p interpolation between the k-points): 32 s on 4 vCPUs (Intel Xeon).", "r²SCAN+rVV10 single point with independent-particle optics (10 atoms, 108 k-points, 1 k-point for the optics, 15 empty bands): 22 s on 4 vCPUs (Intel Xeon).", "Together these used 6.3 vCPU-minutes."]}}